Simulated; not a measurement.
{"formula": "KInF3", "space_group": "C2/m", "property": "relaxed structure and formation energy", "method": {"name": "r²SCAN", "program": "dft", "known_error": "On oxides and halides in our tests, it missed measured formation enthalpies by 0.07 eV per atom and volumes by 1% on average. Its competing phases and elements may have used any of our builds. Put on one zero, their energies agreed within 0.13 meV per atom in nine of ten, but about one magnetic run in fifty ended in another state."}, "notes": ["A learned potential took the relaxation's first steps, and DFT finished it. No distortion of lower symmetry was looked for, except any that an order of spins or orbitals brings, so the crystal may be unstable against one.", "The hull is built from a list of measured and predicted phases of these elements, in the same method. Most of those were relaxed by a learned potential and then loosely by DFT, which in a few left the potential's cell as it was.", "A label such as F1 counts that element's sites, in the structure's order.", "The formation energy is relative to bcc K, tetragonal In and F₂ molecules.", "The gap of a halide in r²SCAN is typically 25 to 35% too narrow, by our tests."], "values": {"formation_energy_eV_per_atom": -2.744, "energy_above_hull_meV_per_atom": 23, "cohesive_energy_eV_per_atom": 3.92, "band_gap_eV": 3.19, "gap_is_direct": false, "least_direct_gap_eV": 3.69, "density_g_per_cm3": 3.79, "volume_Å3_per_atom": 18.49, "magnetic_order": "none", "dimensions_of_bonding": 3, "is_polar": false, "nearest_neighbours_Å": {"In–F": 2.08, "K–F": 2.56}, "neighbours": {"K": "7 F at 2.56 to 3.11 Å [1 more F at 3.64 Å]", "In": "5 F at 2.08 to 2.42 Å and 1 In at 2.72 Å", "F1": "2 In at 2.20 Å (157° apart) and 2 K at 3.02 and 3.11 Å", "F2": "1 In at 2.11 Å and 3 K (1 at 2.56 and 2 at 2.80 Å)", "F3": "2 In at 2.08 and 2.42 Å (107° apart) and 2 K at 2.67 Å"}, "shortest_distances_of_other_pairs_Å": {"K–In": 3.7}, "lowest_mixture_of_other_formulas": [{"formula": "K2InF5", "space_group": "Pnma", "share_of_atoms": 0.533, "formation_energy_eV_per_atom": -2.983, "structure_is_by_analogy": true}, {"formula": "KInF4", "space_group": "P3_121", "share_of_atoms": 0.4, "formation_energy_eV_per_atom": -2.94, "structure_is_by_analogy": true}, {"formula": "In", "share_of_atoms": 0.067}], "energy_above_that_mixture_meV_per_atom": 23}, "structure": {"cell": {"a": 15.802, "b": 4.309, "c": 5.461, "beta": 96.04}, "sites": [["K", "4i", 0.1603, 0, 0.2985], ["In", "4i", 0.449, 0, 0.283], ["F", "4i", 0.0713, 0, 0.7805], ["F", "4i", 0.3226, 0, 0.373], ["F", "4i", 0.4183, 0, 0.9027]], "relaxed_in": "r²SCAN", "before_relaxation": {"source": "a calculated one from the Alexandria database", "space_group": "C2/m", "cell": {"a": 16.214, "b": 4.4, "c": 5.482, "beta": 96.75}, "sites": [["K", "4i", 0.1619, 0, 0.2943], ["In", "4i", 0.4468, 0, 0.2856], ["F", "4i", 0.0738, 0, 0.7689], ["F", "4i", 0.322, 0, 0.3728], ["F", "4i", 0.4177, 0, 0.9012]]}}, "notes_on_the_results": {"notes": ["Through its 5 F, In shares an edge with 1 In, and corners with 2 In (In–F–In 157°). That count leaves out K.", "Learned potentials relaxed some other structures of this formula and put them higher, and DFT didn't calculate them. The nearest is in space group Fm-3m, and is estimated to lie about 95 meV per atom higher.", "The relaxed crystal is itself among the listed phases, one from Alexandria.", "No moments survive from a start with parallel spins.", "The band gap is indirect, from the zone-boundary point k = (0.5, 0.5, 0) to the zone-boundary point k = (0, 0, 0.5). The least direct gap lies at the zone-boundary point k = (0, 0, 0.5). Here k is in the reciprocal axes of the conventional cell."]}, "run_times": {"relaxation_and_ground_state": ["The learned potential PET-MAD, first guess at the structure, which DFT may not use (10 atoms): 13 s on 4 vCPUs (AMD EPYC).", "r²SCAN single point, 2 runs (10 atoms): 17 s (64 k-points, spin-polarised) and 17 s (216 k-points) on 4 vCPUs (Intel Xeon).", "r²SCAN relaxation (10 atoms, 64 k-points, 7 steps): 23 s on 4 vCPUs (Intel Xeon).", "r²SCAN single point with band energies, 2 runs (10 atoms, 64 k-points): 7 s (bands at 12 k-points) and 21 s (bands at 87 k-points) on 4 vCPUs.", "Together these used 6.5 vCPU-minutes."]}}